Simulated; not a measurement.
{"formula": "Y6C4Te", "space_group": "Cmcm", "property": "optical response and colour of a metal", "method": {"name": "r²SCAN", "program": "dft", "known_error": "In our tests on 21 metals, its reflectance near 633 nm missed the measured one by 4 percentage points in the median, but by 19 to 28 in copper, TiN and AuAl₂, and in an earlier test by 38 in VN."}, "notes": ["The spectrum is that of independent particles, without local fields or spin–orbit coupling. The free electrons' damping isn't calculated, but taken as 0.1 eV. The transitions between bands are smeared by 0.1 eV, and their lifetimes, which would smooth peaks and dips, are left out.", "A reflectance is a flat surface's at normal incidence, and the colour is that of its mirror reflection in daylight. They and ε are means over polarisations. The film is free-standing and has that mean ε, and the sunlight is AM1.5G. The sphere is far smaller than the wavelength, and a value for a range is a mean over photon energy.", "The lowest plasmon is taken as the first energy at which ε₁ rises through zero with an ε₂ under 2, or under 5 if that zero is sharp. The strongest peak of energy loss can lie far higher. Over 8 eV ε₁ often grazes zero, so the plasmon can be many eV wide, and another zero could have counted. Its energy hasn't been tested against measurement."], "values": {"unscreened_plasma_energy_of_free_electrons_eV": 1.47, "least_unscreened_plasma_energy_over_polarisations_eV": 0.86, "polarisation_of_plasmon_and_onset": "along a", "lowest_plasmon_eV": 13.38, "interband_onset_eV": null, "reflectance_percent": {"450 nm": 33, "550 nm": 34, "633 nm": 39, "650 nm": 38}, "permittivity_at_633_nm": {"ε1": 6.0, "ε2": 11}, "interband_ε2": {"0.5 eV": 15, "0.75 eV": 16, "1 eV": 14, "1.25 eV": 12, "1.5 eV": 9.5, "2 eV": 11, "3 eV": 7.7, "5 eV": 6.6}, "colour_CIELAB": {"L*": 65, "a*": 3, "b*": 3, "C*": 4}, "sunlight_absorbed_by_an_opaque_piece_percent": 62, "daylight_through_a_10_nm_film_percent": 43, "width_of_hyperbolic_range_eV": 0.02, "absorption_of_a_small_sphere_in_water_um2_per_um3": {"400 to 700 nm": 15, "700 to 1350 nm": 6.5}, "mean_interband_ε2_from_800_to_2500_nm": 13}, "structure": {"cell": {"a": 3.735, "b": 12.27, "c": 19.041}, "sites": [["Y", "4a", 0, 0, 0], ["Y", "4c", 0, 0.1488, 0.25], ["Y", "8f", 0, 0.2761, 0.576], ["Y", "8f", 0, 0.4657, 0.1452], ["C", "8f", 0, 0.0903, 0.1288], ["C", "8f", 0, 0.363, 0.042], ["Te", "4c", 0, 0.84, 0.25]], "relaxed_in": "r²SCAN", "starting_structure": "a calculated one from the Alexandria database"}, "ground_state": {"method": "r²SCAN", "program": "dft", "energy_above_hull_meV_per_atom": 54, "magnetic_order": "none"}, "notes_on_the_results": {"notes": ["The free electrons' plasma energy is 1.47 eV (2.1 along a, 1.2 along b and 0.9 along c). The plasmon is given for light polarised along a, where the crystal conducts best. That polarisation's ε₁ first rises through zero at 0.56 eV, but with an ε₂ of 11 that is too damped to count as a plasmon. The lowest zero that is sharp, or has little loss, is the plasmon at 13.38 eV.", "Up to 8 eV, the mean ε₂ of the transitions between bands has a local peak of 16 at 0.7 eV. For light polarised along a, the ε₂ of the transitions between bands is already over 1 at 0.3 eV, the lowest energy that is looked at, so no onset is given. A clear window, in which it stays under 1 just above the plasmon, is looked for only where the plasmon lies under 5 eV.", "At 633 nm, depending on the polarisation, it reflects 36% along a, 36% along b and 43% along c, a contrast of 8 points by the unrounded values.", "The absorption of a small sphere of it in water has no strong, clear peak between 0.5 and 5 eV, but rises to 41 μm² per μm³ by 5 eV. The sphere's plasmon needs ε₁ near −3.5 and a small ε₂.", "From 7.01 eV to 7.30 eV, ε₁ is negative for one polarisation and positive for another, and that is the widest of several such stretches. But to count as hyperbolic it has to be larger in size than ε₂ in both, and no such range is 0.05 eV wide. Within that stretch it comes nearest at 7.21 eV, where ε is 0.30 + 6.8i along a, 0.29 + 6.9i along b and −0.32 + 6.9i along c."]}, "run_times": {"this_property": ["r²SCAN single point with independent-particle optics (22 atoms, 160 k-points, 285 bands, k·p interpolation between the k-points): 1.9 min on 16 vCPUs (Intel Xeon)."]}}